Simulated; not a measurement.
{"formula": "InSb", "space_group": "F-43m", "property": "the elastic constants, and the bulk, shear and Young's moduli", "method": {"name": "small strains, starting from the crystal as relaxed in r²SCAN", "program": "our DFT code", "run_in": "r²SCAN", "as_run": ["Our DFT code strained the relaxed crystal, in r²SCAN."], "in_general": "The cell is strained slightly along each independent direction, its atoms are relaxed, and the elastic constants are read from the stresses, in the ground state's own method and magnetic order. The moduli are Hill's means for a dense polycrystal at 0 K. They say how a perfect crystal gives at first, and nothing of when it yields or breaks. Our DFT code, VASP or ABINIT gives the forces and stresses, and our own scripts fit the constants to them. Outside our DFT code they also relax the atoms, and they correct VASP's stress for its cutoff."}, "notes": ["Our DFT code strained the relaxed crystal, in r²SCAN."], "structure": {"cell": {"a": 6.556}, "sites": [["In", "4a", 0, 0, 0], ["Sb", "4c", 0.25, 0.25, 0.25]], "relaxed_in": "r²SCAN", "starting_structure": "a measured one from the Crystallography Open Database"}, "values": {"bulk_modulus_in_GPa": 43, "shear_modulus_in_GPa": 23, "Young's_modulus_in_GPa": 58}, "notes_on_the_results": {"notes": ["Elastic constants in GPa (atoms relaxed under strains of about 2%): C₁₁ = 63.5, C₁₂ = 33.5, C₄₄ = 29.5.", "A polycrystal, by Hill's mean: bulk modulus 43.5 GPa, shear modulus 22.5 GPa, Young's modulus 57.6 GPa, Poisson's ratio 0.28."]}, "run_times": {"this_calculation": ["Our DFT code, r²SCAN relaxation in a fixed cell for the elastic constants, 2 runs (2 atoms, 18×18×18 k-mesh, 3 steps): 26 to 33 s each on 16 vCPUs (Intel Xeon)."]}}